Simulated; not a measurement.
{"material": "amorphous Si₅₅Sr₂₄Na₂₁ oxide", "nominal_atomic_percent": {"Na": 8.59, "O": 59.1, "Si": 22.49, "Sr": 9.82}, "how_its_cells_were_made": "The learned potential PET-MAD-S 1.6 cooled 6 melts of about 98 atoms (starting temperature 3600 to 4200 K) at 79 to 92 K/ps, with its pressure corrected to DFT's, to 45% of their starting temperature, and then to 300 K in a few ps. VASP, in r²SCAN+rVV10 without spin, then relaxed each glass's atoms and volume at 0 K. Springs kept the hot anions from pairing. So fast a quench leaves more disorder than a real glass has, and the composition may really crystallise or unmix.", "cell": "Number 1 of 6. One cell's values scatter about the glass's.", "atoms_in_the_cell": {"Na": 8, "O": 58, "Si": 22, "Sr": 10}, "structure": {"method": "A learned potential's quench, last relaxed in r²SCAN+rVV10 by our DFT code.", "cubic_cell_side_angstrom": 11.161, "positions_angstrom": {"Na": [[3.98, 6.62, 7.94], [6.86, 10.84, 6.72], [0.43, 6.4, 3.34], [5.51, 4.55, 5.63], [7.29, 5.63, 8.49], [0.85, 3.76, 1.62], [7.94, 2.25, 7.57], [9.46, 6.75, 10.85]], "O": [[9.25, 6.46, 4.19], [4.7, 5.19, 1.05], [7.93, 1.07, 0.13], [5.03, 3.48, 10.22], [2.36, 9.54, 9.12], [2.92, 3.92, 8.82], [7.33, 1.26, 2.73], [8.8, 5.27, 1.99], [3.79, 10.01, 3.0], [3.11, 3.34, 2.12], [4.06, 11.06, 7.18], [0.46, 4.39, 8.01], [2.73, 7.82, 3.9], [4.93, 8.71, 7.8], [1.92, 6.3, 9.25], [8.12, 3.48, 3.87], [10.65, 9.47, 4.71], [9.76, 7.73, 1.9], [9.26, 10.36, 6.77], [5.33, 4.79, 7.9], [0.96, 3.99, 10.53], [0.82, 1.54, 0.95], [6.75, 5.57, 10.73], [3.96, 5.51, 3.51], [9.13, 2.8, 1.53], [6.72, 0.21, 9.05], [7.95, 9.27, 4.76], [9.85, 5.11, 6.4], [10.31, 10.52, 0.85], [4.2, 6.56, 5.77], [1.71, 5.63, 5.06], [2.56, 8.94, 6.22], [2.12, 5.78, 1.64], [10.91, 8.55, 10.19], [7.25, 7.43, 2.61], [0.51, 10.48, 7.51], [11.04, 0.8, 5.53], [4.59, 9.58, 5.2], [10.11, 1.54, 7.89], [9.96, 6.37, 8.73], [1.66, 10.13, 1.43], [5.67, 2.62, 4.37], [9.58, 7.77, 6.34], [9.0, 3.91, 8.72], [10.73, 4.0, 3.38], [6.93, 9.75, 0.08], [4.58, 2.21, 7.99], [11.05, 0.26, 3.04], [0.4, 11.15, 9.96], [7.41, 6.17, 6.14], [2.72, 2.0, 5.99], [3.81, 8.84, 0.58], [9.05, 10.44, 9.77], [7.74, 1.34, 5.48], [1.93, 10.56, 4.42], [6.56, 3.22, 1.06], [2.3, 1.05, 8.58], [3.86, 0.33, 0.78]], "Si": [[10.44, 0.31, 7.0], [3.08, 6.35, 4.67], [1.54, 4.73, 9.23], [9.28, 9.21, 5.61], [10.44, 10.03, 10.45], [7.57, 10.91, 10.3], [8.94, 6.32, 5.78], [10.03, 4.93, 8.07], [0.35, 10.83, 4.46], [4.53, 3.7, 8.66], [9.26, 3.91, 2.79], [4.0, 9.46, 6.77], [8.73, 6.77, 2.65], [7.19, 2.15, 4.24], [3.34, 10.12, 1.44], [1.48, 10.8, 8.79], [5.86, 4.4, 0.16], [7.66, 2.09, 1.36], [3.36, 1.37, 7.3], [0.47, 0.11, 1.52], [3.4, 4.93, 2.09], [3.07, 9.33, 4.45]], "Sr": [[3.78, 1.54, 3.65], [5.86, 7.53, 0.7], [0.63, 3.52, 5.58], [10.26, 2.33, 10.18], [6.1, 7.65, 4.8], [1.72, 7.64, 0.14], [0.59, 7.84, 7.81], [4.66, 10.29, 9.73], [2.84, 2.3, 11.04], [8.39, 9.9, 2.39]]}}, "density": {"method": "The volume that VASP's r²SCAN+rVV10 gave after the learned potential's quench.", "known_error": "It was 4% from the measured density (root mean square) in 45 oxide glasses and dense films.", "g_per_cm3": 3.11}, "thermal_conductivity": {"method": "Calculated by the harmonic theory of Allen and Feldman, in r²SCAN+rVV10 without spin, by our plane-wave PAW DFT code. That relaxed the cell's atoms again at its volume, to 0.003 eV/Å, and found its force constants by perturbation theory, at 500 eV and Γ. They were interpolated to 4×4×4 wavevectors, with the long-ranged forces of the Born charges. A mode's diffusivity sums its couplings to the others by the heat flux, and we gave that sum's delta function a Gaussian's standard deviation of 1.2 meV, which is four spacings of the lower half of the modes. The modes have Bose–Einstein statistics, and the structure is frozen at every temperature. Anharmonicity, the long free paths of sound waves, any electrons' heat and a film's interfaces are left out.", "known_error": "It usually reads low, and it failed its check on films. For about 55 bulk oxide glasses at room temperature, it gave a median 0.8 of the measured value, and 0.65 to 1.1 for eight in ten. About a quarter of those were measured as diffusivities, which we multiplied by our own heat capacities. For 19 oxide and nitride films the median was 0.8 too, but that range was 0.5 to 1.6, and it predicted the changes between one laboratory's films no better than assuming none. In–Zn and In–Ga–Zn oxides read 0.45 to 0.75, and no oxide of Hf or Zr could be checked. Other temperatures are nearly unchecked, and the cold values can be much lower still, as Si₃N₄'s was at 100 K.", "at_300_k_w_per_m_k": 0.652, "along_x_y_and_z_at_300_k_w_per_m_k": [0.561, 0.625, 0.769], "by_temperature_w_per_m_k": {"100 K": 0.393, "150 K": 0.498, "200 K": 0.567, "250 K": 0.615, "300 K": 0.652, "400 K": 0.702, "500 K": 0.734, "600 K": 0.755}}, "dielectric_response": {"method": "Perturbation theory in r²SCAN+rVV10 by our DFT code, on a shifted 2×2×2 mesh, with the ions' part from the harmonic modes at Γ. One soft mode can dominate that part in a cell.", "known_error": "These weren't themselves checked against measurements. In 356 oxide cells both constants were a median 2% above those of a method in VASP, whose static constant erred by about 25% against measured oxides. That one was 1.6 to 1.8 times too high for five of nine films with much La or Zr, and only 0.4 to 0.6 of the four highest measured constants, those of Nb₂O₅, SrTa₂O₆, LaLuO₃ and a bismuth borate.", "electronic_dielectric_constant": 2.5, "static_dielectric_constant": 7.68, "mean_born_charges_e": {"Na": 1.08, "O": -1.71, "Si": 3.02, "Sr": 2.4}}, "run_times": ["r²SCAN+rVV10 relaxation, perturbation theory with a field and Allen–Feldman sums in our DFT code (98 atoms): 429 s on 16 vCPUs (AMD EPYC)."]}